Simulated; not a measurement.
{"subject": "Diffusion of one Ge adatom on graphene", "series": ["Adatoms on graphene, in which the adatom changes", "Ge adatoms on free-standing monolayers, in which the monolayer changes"], "substrate": "The cell has C₅₀ and one adatom, in 12.27 × 12.27 Å at 60°, and is 15.5 Å high. The sheet is free-standing, with no atom held, and its unstrained r²SCAN+rVV10 lattice constant is 2.455 Å. The clean slab was relaxed in each semilocal method, also from one random shake, which found nothing lower by over 0.02 eV.", "method": {"r²SCAN+rVV10": "Plane-wave PAW in the DFT code, with a cutoff of 450 eV (the middle of a smooth one), 4 × 4 k-points centred on Γ, Gaussian smearing of 0.05 eV extrapolated to zero, and a dipole correction. Spin is collinear, with a free moment. Each site and saddle is converged to 0.03 eV/Å on DFT's own forces, and each saddle's DFT curvature along its path is negative or nearly zero, unless a doubt says otherwise. Forces had an SCF tolerance of 1e-6 eV an atom, which is looser than the default. Each energy had the default, and the program's search for lower electronic states.", "rev-vdW-DF2": "Converged in the same way at its own lattice constant (+0.4%), with a cutoff of 420 eV. r²SCAN+rVV10's points didn't give its barriers, so it had a search of its own, from those paths.", "PBEsol": "Converged in the same way at its own lattice constant (+0.2%), with a cutoff of 420 eV. r²SCAN+rVV10's points didn't give its barriers, so it had a search of its own, from those paths.", "search": "The learned potential PET-MAD-S v1.6.0 and then PET-OMat-S v1.0.0, corrected to this case's 14 r²SCAN+rVV10 points, proposed the structures. From 4 unlike places it found 1 site and traced 1 path between sites. Exchange with the surface's atoms isn't covered. Every energy here is DFT's, but which sites a saddle joins, and the stability of each point in other directions, rest on that corrected potential.", "left_out": "The energies have no zero-point or thermal part, and no spin–orbit coupling. The cell is neutral, and the surface has no defects but those named."}, "known_errors": ["Against 87 measured barriers on flat faces, mostly of metals, r²SCAN+rVV10's median error is 26% (0.08 eV), more often too high than too low, which misses our mark of 20%. Between cases that share an adatom or a substrate and differ by over 0.1 eV, it has the right order in 169 of 186 pairs, with a mean error of 47% of the mean difference. The measurements have errors too, and those of different laboratories sometimes differ severalfold. Only 9 of them aren't on metals (Ge(001), Si(001), TiO2(110), graphene), and there the median error is 31% (0.09 eV), or 26% in PBEsol.", "Against 26 measured adsorption energies of metal atoms, nearly all on metals, r²SCAN+rVV10's median error is 26% (0.53 eV; always guessing the measured median gives 15%), and it binds too strongly in 21. That misses our mark of 10%.", "A harder search from other starts, begun on another potential, was made for 10 random cases of this sort. It changed 1 of 8 barriers by over 0.03 eV (+0.03 eV), and 1 more had a value in only one of the searches. Rearranged structures are only met by chance, and it met one over 0.1 eV below the usual search's lowest in none of those cases. In one its lowest site was 0.4 eV (15%) higher.", "In 5 random cases on sheets, a wider cell changed barriers by a mean of 0.01 eV (2% of their mean size) and at most 0.02 eV, and adsorption energies by a mean of 0.03 eV (1% of their mean size) and at most 0.08 eV. In 1 case the larger cell gave no barrier."], "meanings": "An adsorption energy is from the clean slab and the free atom, and is negative where the atom binds. A barrier for hopping is the highest saddle on the lowest route that was found from the adatom's lowest site to a copy of it, less that site's energy. A structure counts as rearranged, and not as a site, if an atom of the slab has left its place, or if the adatom lies over 2 Å below where it would touch the slab from above (by covalent radii).", "energies_eV": {"barrier for hopping, in the easiest direction": {"r²SCAN+rVV10": 0.01, "rev-vdW-DF2": 0.008, "PBEsol": 0.042}, "adsorption energy": {"r²SCAN+rVV10": -0.499, "rev-vdW-DF2": -0.564, "PBEsol": -0.632}}, "agreement_between_methods": ["The barrier for hopping spans 0.034 eV among these 3 methods, or 170% of their mean size.", "The adsorption energy spans 0.133 eV among these 3 methods, or 24% of their mean size.", "They agree on the sign of each energy that more than one of them gives."], "rates_per_second": {"about": "At 25, 100, 250 and 400 °C, for crossing one copy of that saddle from the site that its barrier counts from, by transition-state theory with no tunnelling or recrossing. Every method takes r²SCAN+rVV10's prefactors, which treat the adatom alone, on a held slab, as a quantum harmonic oscillator. The prefactors haven't been checked against measurements, and an error of 0.1 eV in a barrier changes a rate 49-fold at 25 °C and 5.6-fold at 400 °C.", "hopping, in the easiest direction": {"prefactor": "5.6e11, 5.6e11, 5.6e11, 5.6e11 (from vibrations of 0.9, 0.9 and 2.5 THz at the site, and 1.7 and 2.4 THz across the saddle)", "note": "The barrier is under 3 kT from 25 °C in r²SCAN+rVV10, rev-vdW-DF2 and PBEsol. The motion is then no longer by separate hops, and the rate is only a scale.", "r²SCAN+rVV10": "3.8e11, 4.1e11, 4.5e11, 4.7e11", "rev-vdW-DF2": "4.1e11, 4.3e11, 4.7e11, 4.8e11", "PBEsol": "1.1e11, 1.5e11, 2.2e11, 2.7e11", "fastest_over_slowest": "3.8, 2.9, 2.1, 1.8"}}, "routes_in_r²SCAN+rVV10": {"barrier for hopping, in the easiest direction": "Routes of this height span the whole plane. On the corrected potential one of them has 2 moves, of 1.4 and 1.4 Å, and advances by (2.5, 0.0) Å."}, "sites_and_saddles_in_r²SCAN+rVV10": {"lowest site": {"place": "the site above C", "nearest_neighbours_A": "1 C at 2.47, 3 C at 2.88", "height_over_the_clean_slab's_outermost_atom_A": 2.56, "most_displaced_atom_of_the_slab": "C, by 0.09 Å", "adatom's_Bader_charge_e": 0.1, "adatom's_Hirshfeld_moment_muB": 1.53, "cell's_moment_muB": 2.0, "change_in_the_work_function_eV": -0.11, "atoms_around_the_adatom_A": "Ge 0.00 0.00 0.00; C 0.00 0.00 -2.47; C 0.00 -1.42 -2.50; C 1.23 0.72 -2.50; C -1.24 0.72 -2.50; C 1.23 -2.13 -2.54; C 2.46 0.00 -2.54; C -1.23 -2.13 -2.54; C 1.23 2.13 -2.54; C -2.46 0.00 -2.54; C -1.23 2.13 -2.54; C 2.45 -1.42 -2.56; C -2.46 -1.41 -2.56; C 0.00 2.84 -2.56"}, "saddle of the hop": {"energy_over_the_lowest_site_eV": 0.01, "place": "a bond's middle", "nearest_neighbours_A": "1 C at 2.50, 1 C at 2.51", "height_over_the_clean_slab's_outermost_atom_A": 2.52, "most_displaced_atom_of_the_slab": "C, by 0.12 Å", "adatom's_Bader_charge_e": 0.14, "adatom's_Hirshfeld_moment_muB": 1.45, "cell's_moment_muB": 1.99, "change_in_the_work_function_eV": -0.19, "adatom's_rough_share_of_the_motion_along_the_path": 0.97, "atoms_around_the_adatom_A": "Ge 0.00 0.00 0.00; C 0.62 -0.36 -2.40; C -0.62 0.36 -2.40; C 0.61 -1.78 -2.47; C 1.85 0.36 -2.47; C -0.62 1.78 -2.47; C -1.85 -0.36 -2.47; C 1.84 1.78 -2.51; C -0.62 -2.48 -2.51; C 0.61 2.49 -2.51; C -1.85 -1.77 -2.51; C 1.84 -2.48 -2.50; C 3.07 -0.35 -2.50; C -1.84 2.48 -2.50; C -3.08 0.35 -2.50"}}, "in_the_other_searches": {"rev-vdW-DF2": {"lowest site": {"place": "a bond's middle", "nearest_neighbours_A": "1 C at 2.45, 1 C at 2.47", "size_of_the_adatom's_moment_muB": 1.3}, "saddle of the easiest hop": {"place": "the site above C", "nearest_neighbours_A": "1 C at 2.43, 1 C at 2.77, 2 C at 2.88", "size_of_the_adatom's_moment_muB": 1.41}}, "PBEsol": {"lowest site": {"place": "a bond's middle", "nearest_neighbours_A": "2 C at 2.31", "size_of_the_adatom's_moment_muB": 1.05}, "saddle of the easiest hop": {"place": "0.2 Å from the site above C", "nearest_neighbours_A": "1 C at 2.30, 1 C at 2.64, 1 C at 2.65", "size_of_the_adatom's_moment_muB": 1.23}}}, "clean_surface": {"work_function_eV": {"r²SCAN+rVV10": 4.27, "rev-vdW-DF2": 4.4, "PBEsol": 4.31}}, "free_atom": {"moment_muB": {"r²SCAN+rVV10": 2.0, "rev-vdW-DF2": 2.0, "PBEsol": 2.0}}, "run_times": ["r²SCAN+rVV10 scan of a sheet's lattice constant in the DFT code (2 atoms): 6 s on 8 vCPUs (AMD EPYC).", "r²SCAN+rVV10 relaxation of a clean slab (50 atoms): 67 s on 16 vCPUs (AMD EPYC).", "search for sites and paths on the learned potential PET-MAD-S v1.6.0 (51 atoms): 42 s on 8 vCPUs (AMD EPYC).", "r²SCAN+rVV10 single points that steer the search in the DFT code, 3 runs (51 atoms): 133 to 198 s each on 16 vCPUs (AMD EPYC 9755, Intel Xeon).", "search for sites and paths on the learned potential PET-MAD-S v1.6.0, corrected to the DFT points so far, 2 runs (51 atoms): 89 s each on 8 vCPUs (AMD EPYC, Intel Xeon).", "r²SCAN+rVV10 points that settle a minimum, and its search for lower states, in the DFT code (51 atoms): 261 s on 16 vCPUs (AMD EPYC).", "r²SCAN+rVV10 points that settle a saddle, and its search for lower states, in the DFT code (51 atoms): 752 s on 16 vCPUs (Intel Xeon).", "search for sites and paths on the learned potential PET-OMat-S v1.0.0, corrected to the DFT points so far, 7 runs (51 atoms): 55 to 113 s each on 8 vCPUs (AMD EPYC, Intel Xeon).", "r²SCAN+rVV10 single point of a clean slab, with the search for lower states, in the DFT code (50 atoms): 53 s on 16 vCPUs (AMD EPYC).", "r²SCAN+rVV10 states of a free atom in the DFT code (1 atoms): 199 s on 8 vCPUs (Intel Xeon).", "r²SCAN+rVV10 single points for the adatom's vibrations in the DFT code, 2 runs (51 atoms): 258 to 310 s each on 16 vCPUs (AMD EPYC 9755, Intel Xeon 6975P-C).", "rev-vdW-DF2 scan of a sheet's lattice constant in the DFT code (2 atoms): 8 s on 8 vCPUs (AMD EPYC).", "rev-vdW-DF2 relaxation of a clean slab, 2 runs (50 atoms): 6 to 47 s each on 16 vCPUs (AMD EPYC).", "rev-vdW-DF2 single point of a clean slab, with the search for lower states, in the DFT code (50 atoms): 43 s on 16 vCPUs (AMD EPYC).", "rev-vdW-DF2 states of a free atom in the DFT code (1 atoms): 137 s on 8 vCPUs (AMD EPYC 9755).", "rev-vdW-DF2 points that settle a minimum, and its search for lower states, in the DFT code, 2 runs (51 atoms): 155 to 300 s each on 16 vCPUs (AMD EPYC 9755).", "rev-vdW-DF2 points that settle a saddle, and its search for lower states, in the DFT code (51 atoms): 407 s on 16 vCPUs (AMD EPYC 9755).", "rev-vdW-DF2 single points that steer the search in the DFT code, 2 runs (51 atoms): 127 to 160 s each on 16 vCPUs (AMD EPYC, Intel Xeon 6975P-C).", "PBEsol scan of a sheet's lattice constant in the DFT code (2 atoms): 5 s on 8 vCPUs (AMD EPYC).", "PBEsol relaxation of a clean slab, 2 runs (50 atoms): 5 to 38 s each on 16 vCPUs (AMD EPYC).", "PBEsol single point of a clean slab, with the search for lower states, in the DFT code (50 atoms): 46 s on 16 vCPUs (AMD EPYC).", "PBEsol states of a free atom in the DFT code (1 atoms): 44 s on 8 vCPUs (Intel Xeon).", "PBEsol points that settle a minimum, and its search for lower states, in the DFT code (51 atoms): 218 s on 16 vCPUs (AMD EPYC).", "PBEsol points that settle a saddle, and its search for lower states, in the DFT code (51 atoms): 208 s on 16 vCPUs (AMD EPYC).", "PBEsol single points that steer the search in the DFT code, 2 runs (51 atoms): 69 to 109 s each on 16 vCPUs (AMD EPYC 9755, Intel Xeon)."]}